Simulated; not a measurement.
{"what": "Modifying a surface, as before an etch: added HBr, on bare α-Al₂O₃(1-102)", "coverage": "15 HBr molecules in the cell, which is 12.3 per nm², or 3 for each (1×1) cell of the unreconstructed face", "series": "The coverage changes, through 1, 2, 5, 8, 10 and 15 in the cell.", "method": "Plane-wave PAW DFT in our DFT code, with a smooth cutoff centred on 570 eV, a Γ-centred 2×2 mesh, a dipole correction, and Gaussian smearing of 0.02 eV, extrapolated to zero. Slabs and gases were relaxed in r²SCAN+rVV10. RPBE, rev-vdW-DF2 and HSE06 are single points on the r²SCAN+rVV10 structures and lattice, and of those only rev-vdW-DF2 has dispersion. The cell keeps the untreated lattice, so a modified layer can be strained. Energies have no zero-point, thermal or spin–orbit terms, and none is a barrier. Each slab's energy had a search for lower electronic states, spin-polarised ones included (a lighter one in HSE06). Each gas is the lowest of a few shapes, in each functional's own lowest spin, which needn't be the measured ground state.", "starting_surface": "Al₆₀O₉₀, over 121.7 Å². The slab was cut from the bulk crystal, with 3 layers of five planes, of which the lowest is held. Its back is bare and relaxed.", "search": "Basin hopping with short anneals, on the learned potentials PET-MAD-XS and PET-MAD-S (1.6), which have no spin, tried 32,189 structures, with the added atoms on the surface, in its bonds and beneath it. From the lowest, 200 more were tried on another learned potential. The lowest structures at a neighbouring coverage (after a further search) and with other added elements were also tried here, first on a learned potential. The surface's own atoms could move, but none was added or lost. A structure didn't count if a molecule had come off (but for a hydride that hydrogen bonds hold), if two like added atoms had bonded, if one lay among the held atoms, or if it stood over 6 Å above the starting top. As that limit had refused lower structures here, a last search of 4,432 more, and then on the other potential, allowed 9 Å. DFT calculated 25 of them and relaxed 11, with PET-MAD-S choosing the optimiser's steps. The lowest in this cell needn't be the real surface's form, nor one that it can reach.", "known_errors": "This surface's values haven't been checked against measurements. On elemental metals, r²SCAN+rVV10 overbound 14 measured adatoms by a mean 12% of their bonds (0.41 eV), and RPBE erred by 5%. Against nine measured enthalpies of reactions among main-group gases, the bare electronic energies were off by a mean 2% (0.16 eV) in r²SCAN+rVV10, 8% in RPBE, 5% in rev-vdW-DF2 and 2% in HSE06. Against four of tungsten's fluorides, which also lack spin–orbit coupling, r²SCAN+rVV10 overbound by a mean 7% (0.9 eV). Removal energies haven't been checked against measurements, and aren't etch rates. They can jump by several eV between coverages, with how well the hole heals. Of about 1,600 whose remaining atoms another calculation also reached, a fifth were over 10% lower with the rest in its lowest known form. RPBE's removal energies can be far below the others'. In one test each on Si, TiN and HfO₂, relaxing the slabs in RPBE at its own volume raised them by 1, 5 and 19% (up to 0.65 eV), which closed under a fifth of that difference. A second search, twice as hard and from another seed, ended over 0.05 eV a cell above or below the first in 3 of 78 plain overlayers, and in 33 of 76 rebuilt layers. Those 33 differed by a median 3% of the mean reaction energy (0.04 eV), and four by over 10%. On the same structures and one k-point, VASP differed from our DFT code by a mean 0.7% in both 173 reaction energies (0.01 eV) and 100 removal energies (0.03 eV). Lower structures can still have been missed. A rebuilt layer's shift of levels depends on the structure that its search ended in, which all the methods share. In 76 such layers a second search moved it by a mean 22% (0.24 eV) in r²SCAN+rVV10, and by up to 2 eV, with a change of sign. It moved 78 plain overlayers' shifts by a mean 4%, and seven of those by 0.05 to 0.5 eV.", "lowest_structure_in_r²SCAN+rVV10": "Back bonds broken in the cell: 5. Added atoms that lie beneath a neighbour, other than H on N, O or a halogen: 1. Atoms other than H, N, O, S and halogens that lie over 1.2 Å from the starting places that they best match: 1 Al (up to 5.8 Å; 1 lifted by over 1.5 Å, and at most 4.8). Still whole: 5 of the 15 HBr.", "reaction_energies_eV (negative is downhill)": [{"reaction": "HBr(g) → HBr(surface, split or whole)", "mean_from_the_starting_surface": {"r²SCAN+rVV10": -1.1, "RPBE": -0.54, "rev-vdW-DF2": -0.98, "HSE06": -0.83}, "methods_on_its_sign": "they agree", "mean_from_10_to_15_in_the_cell": {"r²SCAN+rVV10": -0.31, "RPBE": 0.07, "rev-vdW-DF2": -0.28, "HSE06": -0.08}}], "taking_off_an_atom": {"about": "The energy to take one atom of the surface into the gas, alone or with ligands from within 5 Å. PET-MAD-S ranked up to 12 unlike atoms that have enough within that reach, mostly with only their own and the nearest others, and DFT relaxed what the easiest of those left behind. That had no further search, so each value is an upper bound on its reaction's energy in this cell. A lone atom was taken from a modified site. Bonds and moves are net changes, since a like atom can drop into the hole. Only these products were tried.", "from_this_surface": [{"leaves_as": "AlBr₃(g)", "its_unpaired_electrons_in_r²SCAN+rVV10": 0, "energy_eV": {"r²SCAN+rVV10": 0.95, "RPBE": -0.09, "rev-vdW-DF2": 0.86, "HSE06": 0.3}, "methods_on_the_sign": "they disagree, though the two with dispersion agree", "bonds_cut": {"Al–Br": 1}, "its_ligands": "It had 3 of its 3 ligands already.", "atoms_tried": 1, "largest_move_of_the_rest_Å": 2.91}, {"leaves_as": "H₂O(g)", "its_unpaired_electrons_in_r²SCAN+rVV10": 0, "energy_eV": {"r²SCAN+rVV10": 2.47, "RPBE": 1.45, "rev-vdW-DF2": 2.22, "HSE06": 2.06}, "methods_on_the_sign": "they agree", "bonds_cut": {"Al–O": 3, "O–H": 1}, "net_bonds_gained_by_the_rest": {"Al–Br": 1}, "its_ligands": "It had 1 of its 2 ligands, and took 1 from other atoms.", "atoms_tried": 12, "largest_move_of_the_rest_Å": 2.51}]}, "the_modified_layer": {"about": "All in r²SCAN+rVV10, as means over each group. For the surface's own atoms, two numbers are the values before and after the modification. Bonds are judged by distance. A back bond joins two of the starting surface's atoms, other than H and terminal groups, and counts as broken once it's 25% longer or another atom has gone into it. ICOHP (more negative for a stronger covalent bond, and not a bond energy) and the bond order ICOBI come from our DFT code's own, still provisional projection, and compare only between bonds of the same elements. Bader's charges are left out where their basins are in doubt. Löwdin's depend on the projection, and show only trends.", "added_atoms": [{"atoms": "8 Br, bonded to 1 Al", "height_over_those_Å": 1.54, "Bader_charge_e": -0.76, "Löwdin_charge_e": -0.24, "Br–Al": {"length_Å": 2.33, "range_Å": [2.25, 2.4], "ICOHP_eV": -6.14, "ICOBI": 0.8}}, {"atoms": "5 Br, bonded to 1 H", "height_over_those_Å": -0.08, "Bader_charge_e": -0.19, "Löwdin_charge_e": -0.13, "Br–H": {"length_Å": 1.444, "ICOHP_eV": -6.67, "ICOBI": 0.88}}, {"atoms": "1 Br, bonded to 2 Al", "height_over_those_Å": 2.12, "Bader_charge_e": -0.75, "Löwdin_charge_e": -0.17, "Br–Al": {"length_Å": 2.698, "range_Å": [2.52, 2.87], "ICOHP_eV": -3.25, "ICOBI": 0.46}}, {"atoms": "1 Br, bonded to 2 Al, with at least one of those over 0.6 Å above it", "height_over_those_Å": -0.07, "Bader_charge_e": -0.81, "Löwdin_charge_e": -0.17, "Br–Al": {"length_Å": 2.554, "ICOHP_eV": -3.9, "ICOBI": 0.48}}, {"atoms": "10 H, bonded to 1 O", "height_over_those_Å": 0.77, "Bader_charge_e": 0.62, "Löwdin_charge_e": 0.39, "H–O": {"length_Å": 0.986, "ICOHP_eV": -8.7, "ICOBI": 0.72}}, {"atoms": "5 H, bonded to 1 Br", "height_over_those_Å": 0.08, "Bader_charge_e": 0.18, "Löwdin_charge_e": 0.18, "H–Br": {"length_Å": 1.444, "ICOHP_eV": -6.67, "ICOBI": 0.88}}], "lowest_and_highest_added_atom_over_the_starting_top_Å": [-0.48, 5.51], "mean_distance_to_the_nearest_like_added_atom_Å": {"H": 2.9, "Br": 3.61}, "the_surface's_atoms": [{"atoms": "8 Al, bonded to 1 Br of the added atoms", "rise_Å": 0.16, "Bader_charge_e": [2.58, 2.57], "change_of_Löwdin_charge_e": -0.2, "back_bonds_an_atom": {"before": 5.0, "kept": 5.0}, "kept_back_bonds": {"to": "O", "length_Å": [1.869, 1.926], "ICOHP_eV": [-5.0, -4.36], "ICOBI": [0.459, 0.38]}}, {"atoms": "1 lifted Al, bonded to 4 Br of the added atoms", "rise_Å": 4.8, "Bader_charge_e": [2.58, 2.37], "change_of_Löwdin_charge_e": -0.68, "back_bonds_an_atom": {"before": 5.0, "kept": 0.0, "broken": 5.0}}, {"atoms": "10 O, bonded to 1 H of the added atoms", "rise_Å": 0.04, "Bader_charge_e": [-1.71, -1.54], "change_of_Löwdin_charge_e": 0.14, "back_bonds_an_atom": {"before": 3.1, "kept": 2.8, "broken": 0.3}, "kept_back_bonds": {"to": "Al", "length_Å": [1.859, 1.949], "ICOHP_eV": [-5.35, -4.19], "ICOBI": [0.485, 0.357]}}], "broken_back_bonds_in_the_cell": 5, "held_by_hydrogen_bonds_alone": {"HBr": 5}}, "levels_eV": {"about": "The edges are the highest filled and lowest empty levels on the mesh, from the vacuum over the top face. The whole slab's are often states of its untreated back, so the upper half's take only levels with a third or more of their weight above about the starting slab's middle, and can jump by 1 eV or more as a level crosses that share. They are a thin slab's, which may be surface states, and aren't the bulk's ionisation energy or electron affinity.", "edges": {"r²SCAN+rVV10": {"before": {"whole_slab": [-6.56, -1.76], "upper_half": [-6.56, -1.76]}, "after": {"whole_slab": [-7.68, -4.34], "upper_half": [-7.68, -3.19]}}, "HSE06": {"before": {"whole_slab": [-7.35, -1.57], "upper_half": [-7.35, -1.57]}, "after": {"whole_slab": [-8.24, -4.24], "upper_half": [-8.24, -3.0]}}}, "rise_of_the_vacuum_level_over_the_held_atoms'_potential": {"r²SCAN+rVV10": 2.64, "RPBE": 2.6, "rev-vdW-DF2": 2.41, "HSE06": 2.73}}, "other_structures": {"others_that_r²SCAN+rVV10_relaxed_to_within_0.01_to_0.2_eV_a_cell": 2, "some_with_other_sites_or_bonds (which needn't be the next lowest)": [{"r²SCAN+rVV10_energy_above_this_one_eV_a_cell": 0.99, "added_atoms": "10 H bonded to 1 O; 9 Br bonded to 1 Al; 5 Br bonded to 1 H; 5 H bonded to 1 Br; 1 Br bonded to 2 Al. Broken bonds of the surface's own: 4."}, {"r²SCAN+rVV10_energy_above_this_one_eV_a_cell": 2.48, "added_atoms": "13 H bonded to 1 O; 10 Br bonded to 1 Al; 2 Br bonded to 1 H; 2 H bonded to 1 Br; 1 Br bonded to 1 Al, with at least one of those over 0.6 Å above it; 1 Br bonded to 2 Al, with at least one of those over 0.6 Å above it; 1 Br bonded to 3 Al. Broken bonds of the surface's own: 34. New ones: 6."}]}, "structure": {"about": "Relaxed in r²SCAN+rVV10, in Cartesian Å, and without its 80 deepest atoms.", "cell": [[10.798, 0.0, 0.0], [0.674, 11.272, 0.0], [0.0, 0.0, 28.0]], "added": ["Br 3.31 8.20 16.50", "H 3.73 9.58 16.50", "Br 6.76 6.94 16.48", "Br 0.75 2.06 16.32", "Br 4.01 0.60 16.31", "H 8.09 6.42 16.29", "H 5.33 0.05 16.09", "H 7.55 9.06 15.97", "Br 10.41 5.71 15.95", "H 2.63 3.55 15.76", "Br 8.08 10.39 15.69", "Br 7.97 2.82 15.26", "Br 3.56 4.51 15.24", "Br 9.98 0.17 13.05", "Br 6.49 5.41 13.04", "Br 10.92 3.65 12.99", "Br 4.51 9.83 12.97", "Br 2.16 7.18 12.96", "Br 5.32 2.09 12.94", "Br 8.85 8.09 12.78", "H 8.52 1.50 11.94", "H 1.82 2.47 11.90", "H 8.15 4.65 11.86", "H 6.52 11.20 11.85", "H 2.67 10.48 11.84", "H 4.07 3.85 11.81", "H 4.00 6.87 11.81", "H 10.62 8.94 11.80", "H 10.95 5.94 11.79", "H 2.63 5.34 10.52"], "others": ["Al 10.10 3.53 15.39", "O 8.27 2.08 11.17", "O 8.77 4.74 11.08", "O 6.42 0.08 11.07", "O 2.25 2.30 11.05", "O 2.39 11.00 11.05", "O 11.22 9.15 11.04", "O 4.62 6.99 11.03", "O 4.13 4.40 11.01", "O 10.77 6.47 10.99", "O 6.61 8.77 10.85", "Al 5.68 5.44 10.84", "Al 11.32 11.11 10.81", "Al 6.41 2.10 10.80", "Al 4.86 8.90 10.80", "Al 1.52 7.68 10.75", "Al 9.82 3.21 10.71", "Al 8.91 6.66 10.70", "Al 8.05 9.81 10.62", "Al 3.22 0.92 10.57", "O 10.54 1.55 10.11", "O 6.41 3.81 10.09", "O 9.56 10.79 10.08", "O 2.99 8.58 10.05", "O 7.15 6.31 10.01", "O 4.66 10.60 9.98", "O 4.72 1.79 9.98", "O 2.27 6.08 9.96", "O 0.41 4.02 9.96", "O 8.88 8.30 9.86", "Al 1.34 2.54 9.37", "Al 4.46 3.57 9.31", "Al 8.76 1.22 9.28", "Al 7.85 4.64 9.26", "Al 0.42 5.65 9.26", "Al 2.81 10.23 9.24", "Al 6.96 8.00 9.22", "Al 3.78 6.93 9.22", "Al 5.49 0.11 9.21", "Al 10.37 9.11 9.21", "O 6.95 1.34 8.97", "O 8.91 3.14 8.97", "O 0.99 10.36 8.94", "O 0.66 7.64 8.94", "O 9.37 5.84 8.93", "O 2.33 0.90 8.93", "O 4.81 5.44 8.92", "O 5.17 8.12 8.86", "O 7.26 9.96 8.84", "O 2.77 3.54 8.80", "O 9.45 0.97 7.60", "O 5.27 3.24 7.59", "O 0.65 2.78 7.57", "O 7.28 5.05 7.57", "O 3.51 9.99 7.56", "O 4.85 0.55 7.56", "O 1.09 5.47 7.55", "O 3.10 7.31 7.55", "O 9.73 9.57 7.55", "O 7.69 7.73 7.54", "Al 9.65 2.90 7.25", "Al 6.35 1.79 7.23", "Al 8.79 6.27 7.22", "Al 5.46 5.14 7.22", "Al 3.02 0.66 7.21", "Al 1.29 7.39 7.21", "Al 11.21 10.79 7.21", "Al 2.17 4.00 7.19", "Al 7.91 9.67 7.17", "Al 4.60 8.54 7.16"]}, "run_times": ["r²SCAN+rVV10 relaxation of the starting surface in our DFT code, with other functionals' single points (150 atoms): 1,498 s on 16 vCPUs (Intel Xeon).", "r²SCAN+rVV10 relaxations of a gas in our DFT code, with other functionals' single points, 3 runs (2 to 4 atoms): 55 to 800 s each on 8 vCPUs (AMD EPYC).", "relaxations with the treatment undone, on the learned potential PET-MAD-S (1.6): 73 s on 16 vCPUs (AMD EPYC 9755).", "HSE06 single points in our DFT code, from r²SCAN+rVV10's states (150 atoms): 586 s on 32 vCPUs (Intel Xeon).", "basin hopping on the learned potentials PET-MAD-XS and PET-MAD-S (1.6), 5 runs (180 atoms): 1,604 to 11,597 s each on 16 vCPUs (AMD EPYC, Intel Xeon).", "random changes to structures, with no calculation, 2 runs: 12 to 13 s each on 4 vCPUs (AMD EPYC, AMD EPYC 9755).", "relaxations with a learned potential, and not DFT, 4 runs (180 atoms): 2 to 34 s each on one shared H100.", "r²SCAN+rVV10 relaxations of a coverage's candidates in our DFT code, with other functionals' single points, 3 runs (180 atoms): 907 to 4,082 s each on 16 vCPUs (AMD EPYC 9755, Intel Xeon 6975P-C).", "r²SCAN+rVV10 relaxations of the surfaces that products leave behind, in our DFT code, with other functionals' single points (176 atoms): 3,868 s on 16 vCPUs (AMD EPYC 9755).", "HSE06 single points in our DFT code, from r²SCAN+rVV10's states (180 atoms): 91 s on one H100."]}